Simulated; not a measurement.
{"property": "XPS core-level shifts at a defect", "host": "crystalline InGaZnO₄, with Ga and Zn ordered in rows", "formula": "InGaZnO4", "space_group": "P2/m", "defect": "an interstitial F next to an interstitial H", "symbol": "F_i–H_i(0)", "charge": 0, "series": ["Core-level shifts of F in crystalline InGaZnO₄, with Ga and Zn ordered in rows", "Core-level shifts of the host's atoms around an interstitial guest next to an interstitial H in crystalline InGaZnO₄, with Ga and Zn ordered in rows"], "method": "Every value is calculated by DFT, and not measured, in the plane-wave PAW program VASP 6.6.1. The cell has 168 sites, on a lattice from r²SCAN in our DFT code, with one mean-value k-point, a cutoff of 410 eV, a finer grid for the density than usual and the PAW files F, Ga_d_GW, H, In_d, O and Zn. The start is the lowest state of this charge in an earlier search of many sites, shapes and spins, in r²SCAN and HSE06. Its relaxation is in the meta-GGA r²SCAN, as a closed shell. That state's bonds, charges and core levels are used to choose at most three atoms, within 5.5 Å of the defect. On that structure, r²SCAN, the screened hybrid HSE06 and the GGA PBEsol give each one's binding energy as the difference of two total energies (ΔSCF), without and with a whole core hole. Its electron leaves the cell, the valence electrons relax, and the atoms and the other core electrons are held. The hole has no spin, and there is no spin–orbit coupling. Such an energy holds a constant of the PAW file, so only its shift is given, from a reference in the same supercell. Our own code aligns each cell with the perfect one by its far atoms' core levels, and takes out the potential of a charged defect's images, as Kumagai and Oba's point charges (Phys. Rev. B 89, 195205) in the crystal's calculated static permittivity. Bader charges are from critic2, with the smooth valence density summed in the whole density's basins, so they can differ from all-electron ones. The warm-ups start from neutral atoms' density, which in a charged cell draws a harmless warning from VASP's mixer (BRMIX).", "definitions": "A positive shift is to a higher binding energy. It's that between two peaks of one sample, with one Fermi level, in the limit of few defects. A defect that moves the Fermi level also moves all the peaks together, which isn't counted. A charged defect's own potential is counted, with no screening by free carriers or by a nearby defect of the other sign. The initial-state part is from the Kohn–Sham core level in the ground state, and the screening part is the rest, which is negative where the electrons screen the hole better than at the reference. The final state is the one that an SCF with a closed shell reached, and there are no satellites, widths or intensities. Few atoms lie beside a dilute defect, so a shift doesn't show that its peak could be seen. A small v is a vacancy.", "lab_check": "This method missed its lab check, whose mark was a mean miss of 25%. On 36 shifts of a host's atom with one or two known bonds changed, r²SCAN's mean miss was 0.63 eV, or 56% of the measured shifts' mean size (59% in HSE06 and 52% in PBEsol). Of the 34 that were measured at 0.3 eV or more, it gave 33 the right sign and 1 almost no shift, but it gave the smaller shift of Si–H in silicon the wrong sign. All are lines of O, C, Si, Ge or As, so no metal's line was checked, and none was measured at a lone defect in a bulk crystal. They are of the same bond at a surface, at an interface or in a film, where its strain, screening and charge differ. Our shift was too large in 13 of the 14 where our defect was charged (mostly O–H), and too small in 15 of the 22 where it was neutral. On 6 shifts between two forms of a guest, mostly in heavily doped or implanted samples, r²SCAN's mean miss was 2.55 eV (89%), with every sign right. Most of that miss is from two shifts in SiO₂ between forms of opposite charge, which it made about 2.5 times too large.", "known_error": "In our tests in r²SCAN, a cell about twice as large moved 35 shifts at 16 charged defects by a mean 0.02 eV (1.5% of their mean size) and at most 0.08, and 12 shifts at 6 neutral ones by a mean 0.04 eV (6%) and at most 0.15, at a deep defect in silicon. A cutoff of 600 eV with harder PAW files for the light elements moved 20 shifts by a mean 0.01 eV (0.7%). Like atoms' core levels in the perfect cells differ by up to 0.04 eV, and mostly by under 0.01, so a shift of under 0.1 eV means little. Searching 61 defects again, with three times the random moves, found a lower state at 7 of their 183 stable charges (4%).", "notes": ["H has no core level."], "lines": [{"line": "F 1s", "atom": "F2", "which": "the defect's own F", "neighbours_in_r²SCAN": "1 Ga at 1.93 Å, 2 Zn at 1.99 to 2.04 Å and 3 O at 2.24 to 2.32 Å", "Bader_charge_in_r²SCAN_e": -0.79, "against": "the line of F_O(+1) in the same crystal", "shift_eV": {"r²SCAN": -1.42, "HSE06": -1.47, "PBEsol": -1.22}, "agreement_between_methods": "The three methods agree on the sign. They span 0.25 eV, or 18% of their mean size.", "parts_in_r²SCAN_eV": {"initial_state": -1.8, "screening": 0.38}, "alignment_and_images_included_in_r²SCAN_eV": -0.22, "reference_sites_in_r²SCAN": [{"neighbours": "1 Zn at 2.15 Å, 3 In at 2.29 to 2.31 Å and 1 O at 2.78 Å", "Bader_charge_e": -0.81}]}, {"line": "O 1s", "atom": "O3", "which": "an O that is bonded to H, and is on or near a site of its own, 1.0 Å from the nearest part of the defect", "neighbours_in_r²SCAN": "1 H at 0.97 Å, 2 Ga at 1.84 to 2.06 Å and 1 F at 2.24 Å", "Bader_charge_in_r²SCAN_e": -1.29, "against": "the line of O on the same kind of site in the perfect crystal", "shift_eV": {"r²SCAN": 1.29, "HSE06": 1.3, "PBEsol": 1.11}, "shift_from_the_mean_line_of_all_its_sites_eV": {"r²SCAN": 1.55, "HSE06": 1.58, "PBEsol": 1.37}, "agreement_between_methods": "The three methods agree on the sign. They span 0.19 eV, or 15% of their mean size.", "parts_in_r²SCAN_eV": {"initial_state": 0.54, "screening": 0.75}, "alignment_and_images_included_in_r²SCAN_eV": 0.04, "reference_sites_in_r²SCAN": [{"share": 0.25, "neighbours": "2 Ga at 1.88 to 2.15 Å and 2 Zn at 1.97 to 1.98 Å", "Bader_charge_e": -1.3, "shift_from_the_mean_eV": 0.07}, {"is_this_atom's": true, "share": 0.25, "neighbours": "2 Ga at 1.89 to 1.90 Å and 2 Zn at 1.99 to 2.34 Å", "Bader_charge_e": -1.3, "shift_from_the_mean_eV": 0.27}, {"share": 0.25, "neighbours": "1 Zn at 1.98 Å and 3 In at 2.15 to 2.17 Å", "Bader_charge_e": -1.28, "shift_from_the_mean_eV": -0.24}, {"share": 0.25, "neighbours": "1 Ga at 1.94 Å and 3 In at 2.21 to 2.23 Å", "Bader_charge_e": -1.3, "shift_from_the_mean_eV": -0.1}]}, {"line": "Ga 2p", "atom": "Ga4", "which": "the Ga whose bonds the defect changes most, or one of several such, which is on or near a site of its own, 1.9 Å from the nearest part of the defect", "neighbours_in_r²SCAN": "5 O at 1.90 to 2.08 Å and 1 F at 1.93 Å", "Bader_charge_in_r²SCAN_e": 1.99, "against": "the line of Ga in the perfect crystal", "shift_eV": {"r²SCAN": -0.04, "HSE06": -0.05, "PBEsol": -0.07}, "agreement_between_methods": "The three methods agree that it's within 0.1 eV of zero. They span 0.03 eV.", "parts_in_r²SCAN_eV": {"initial_state": -0.15, "screening": 0.11}, "alignment_and_images_included_in_r²SCAN_eV": 0.04, "reference_sites_in_r²SCAN": [{"neighbours": "5 O at 1.88 to 2.15 Å", "Bader_charge_e": 1.93}]}], "structure_in_r²SCAN": {"shape": "One H lies between the sites, with 1 O at 0.97 Å. One F lies between the sites, with 1 Ga at 1.93 Å, 1 H at 1.98 Å, 2 Zn at 1.99 to 2.04 Å and 3 O at 2.24 to 2.32 Å. Those two atoms are 1.98 Å apart. Of the host's other atoms, these have drawn apart: O–Zn from 2.00 to 2.81 Å.", "largest_force_eV_per_Å": 0.03, "triplet_above_the_closed_shell_at_this_structure_and_k_point_eV": 2.63, "nearest_and_most_shifted_atoms": {"columns": "atom, x, y and z (Å from the defect's middle), Bader charge (e), and initial-state shift (eV; F 1s, Ga 2p, In 3d, O 1s and Zn 2p) from its own site in the perfect crystal, or for one of the defect's own atoms from its reference", "rows": ["H1 0.081 -0.917 -0.367 +0.61 –", "F2 -0.081 0.917 0.368 -0.79 -1.80", "O3 -0.435 -1.291 0.364 -1.29 +0.54", "Ga4 -1.868 0.189 0.281 +1.99 -0.15", "Zn5 1.827 0.366 0.226 +1.34 +0.31", "Zn6 -0.160 2.950 0.230 +1.39 -0.41", "O7 1.461 0.026 -1.708 -1.28 +0.22", "Ga8 -0.198 -3.104 0.208 +1.92 +0.04", "O9 -2.059 2.093 0.498 -1.30 -0.60", "O10 1.776 2.275 0.634 -1.29 -0.39", "O11 -0.146 -2.859 -1.717 -1.31 -0.02", "O12 -1.797 0.082 -1.671 -1.30 +0.01", "In13 -0.159 -0.884 -2.877 +1.92 +0.23", "O14 -1.797 0.061 2.353 -1.30 +0.08", "O15 1.611 0.147 2.430 -1.30 +0.16", "O16 -0.160 2.937 -1.766 -1.27 +0.05", "Ga17 -3.582 3.020 0.202 +1.91 -0.28", "O18 3.244 2.982 2.593 -1.31 -0.45", "O19 -3.536 2.975 2.515 -1.31 -0.38"]}, "references": {"F_O(+1)": "One F lies on a 4-fold site of O, with 1 Zn at 2.15 Å, 3 In at 2.29 to 2.31 Å and 1 O at 2.78 Å. The site of O that holds F is of kind 3 of 4, which has 1 Zn at 1.98 Å and 3 In at 2.15 to 2.17 Å in the perfect crystal."}, "primitive_cell_Å": ["6.6346 0.0248 0.0275", "-1.6479 2.8543 0.0000", "1.6985 0.9806 8.6074"], "supercell_matrix": [[-2, -3, 1], [0, 3, -1], [-1, -3, -1]], "nearest_image_Å": 13.2}, "run_times": ["r²SCAN relaxation in VASP, with core levels and a triplet's single point, 2 runs (168 to 170 atoms): 2,633 to 3,416 s each on 16 vCPUs (AMD EPYC).", "r²SCAN relaxation of the perfect cell in VASP, with core levels (168 atoms): 1,183 s on 16 vCPUs (AMD EPYC).", "r²SCAN single point in VASP, and its Bader charges in critic2, 3 runs (168 to 170 atoms): 527 to 777 s each on 16 vCPUs (AMD EPYC, Intel Xeon).", "r²SCAN single points without a core hole and with each, in VASP, from a semilocal warm-up, 4 runs (168 to 170 atoms): 829 to 3,748 s each on 16 vCPUs (AMD EPYC, Intel Xeon).", "HSE06 single point without a core hole, in VASP, from a semilocal warm-up, 3 runs (168 to 170 atoms): 3,017 to 3,777 s each on 16 vCPUs (AMD EPYC).", "HSE06 single point with a core hole, in VASP, from a semilocal warm-up, 9 runs (168 to 170 atoms): 2,747 to 3,996 s each on 16 vCPUs (AMD EPYC, Intel Xeon).", "PBEsol single points without a core hole and with each, in VASP, from a semilocal warm-up, 4 runs (168 to 170 atoms): 424 to 3,202 s each on 16 vCPUs (AMD EPYC).", "PBEsol single point without a core hole, in VASP, from a semilocal warm-up (168 atoms): 293 s on 16 vCPUs (AMD EPYC)."]}